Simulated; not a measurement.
{"formula": "SrCuP", "space_group": "P6_3/mmc", "property": "shifts of the vibrations at Γ with pressure", "method": {"name": "harmonic modes at Γ, from force constants by perturbation theory in r²SCAN, in cells with 2% less and more volume, with the shape and atoms relaxed", "program": "The DFT code, with our own scripts for the modes and their slopes", "known_error": "In our only test on a metal, Sb, the slope was nearly twice the measured one, while in 14 insulators without moments, half of 62 measured slopes, all under 10 cm⁻¹ per GPa, were met within 0.4."}, "notes": ["A Grüneisen parameter is −d ln ν/d ln V, and a slope is that times the frequency over the bulk modulus, both at zero pressure and 0 K.", "In our tests, two codes' Grüneisen parameters differed by up to 0.15 for lines above 170 cm⁻¹, and mostly by up to 0.4 for those from 90 to 150, and none under 90 was compared. For a line near 90 cm⁻¹ that pressure softens fast, they were −5.9 and −4.4.", "In our tests on 20 non-magnetic metals in r²SCAN, 1.5 times the k-points along each axis changed the highest line's Grüneisen parameter by 3% or less in 18, and by 10 and 14% in the other two.", "The k-points can move a metal's low modes far: in our tests a denser mesh raised one by half in one metal, and made a large imaginary one real in another."], "caution": "Some of these results are doubtful; see the notes after them.", "structure": {"cell": {"a": 4.103, "c": 8.514}, "sites": [["Sr", "2a", 0, 0, 0], ["Cu", "2c", "1/3", "2/3", 0.25], ["P", "2d", "1/3", "2/3", 0.75]], "relaxed_in": "r²SCAN", "starting_structure": "a calculated one from the Materials Project"}, "values": {"highest_mode_slope_cm-1_per_GPa": 8.3, "highest_mode_gruneisen_parameter": 2.24, "least_gruneisen_parameter_of_modes_from_50_cm-1": 0.84, "modes": [{"frequency_cm-1": 97, "symmetry": "E2g", "allowed_in": "Raman", "gruneisen_parameter": 1.9, "slope_cm-1_per_GPa": 2.7, "kinetic_energy_and_motion": "Cu 79%, P 21%"}, {"frequency_cm-1": 102, "symmetry": "E2u", "allowed_in": "neither Raman nor infrared", "gruneisen_parameter": 1.9, "slope_cm-1_per_GPa": 2.7, "kinetic_energy_and_motion": "Sr 100%"}, {"frequency_cm-1": 128, "symmetry": "B1g", "allowed_in": "neither Raman nor infrared", "gruneisen_parameter": 0.9, "slope_cm-1_per_GPa": 1.7, "kinetic_energy_and_motion": "Cu 97%"}, {"frequency_cm-1": 135, "symmetry": "E1u", "allowed_in": "infrared", "gruneisen_parameter": 2.0, "slope_cm-1_per_GPa": 3.7, "kinetic_energy_and_motion": "Sr 50%, Cu 44%"}, {"frequency_cm-1": 149, "symmetry": "A2u", "allowed_in": "infrared", "gruneisen_parameter": 1.5, "slope_cm-1_per_GPa": 3.2, "kinetic_energy_and_motion": "Cu 59%, Sr 41%"}, {"frequency_cm-1": 174, "symmetry": "B2u", "allowed_in": "neither Raman nor infrared", "gruneisen_parameter": 1.31, "slope_cm-1_per_GPa": 3.2, "kinetic_energy_and_motion": "Sr 100%"}, {"frequency_cm-1": 194, "symmetry": "A2u", "allowed_in": "infrared", "gruneisen_parameter": 1.14, "slope_cm-1_per_GPa": 3.1, "kinetic_energy_and_motion": "P 83%"}, {"frequency_cm-1": 229, "symmetry": "B1g", "allowed_in": "neither Raman nor infrared", "gruneisen_parameter": 0.84, "slope_cm-1_per_GPa": 2.7, "kinetic_energy_and_motion": "P 97%"}, {"frequency_cm-1": 259, "symmetry": "E1u", "allowed_in": "infrared", "gruneisen_parameter": 2.26, "slope_cm-1_per_GPa": 8.2, "kinetic_energy_and_motion": "P 77%, Cu 21%; stretches Cu–P"}, {"frequency_cm-1": 263, "symmetry": "E2g", "allowed_in": "Raman", "gruneisen_parameter": 2.24, "slope_cm-1_per_GPa": 8.3, "kinetic_energy_and_motion": "P 79%, Cu 21%; stretches Cu–P"}], "bulk_modulus_GPa": 71, "percent_change_of_axes_for_1_percent_of_volume": {"a": 0.27, "c": 0.45}}, "ground_state": {"method": "r²SCAN", "program": "dft", "energy_above_hull_meV_per_atom": 0, "magnetic_order": "none"}, "notes_on_the_results": {"notes": ["If it's really a metal, free electrons largely hide the infrared lines.", "A separate calculation of its harmonic spectrum, by frozen waves, found no imaginary mode at its own wavevectors.", "The remaining notes are on the crystal's structure and ground state.", "The ground state's bands, in r²SCAN, touch or overlap only slightly, and that functional can close a real gap."]}, "run_times": {"this_property": ["r²SCAN relaxation in a fixed cell, 5 runs (6 atoms, 864 k-points, 1 step): 5 to 8 s each on 16 vCPUs (AMD EPYC), summing to 32 s.", "r²SCAN DFPT Γ-point phonons with their ground state, 3 runs (6 atoms, 864 k-points): 2.4 to 3.1 min each on 16 vCPUs (AMD EPYC), summing to 8.3 min.", "Together these used 2.4 vCPU-hours."]}}